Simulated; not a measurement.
{"material": "CuZn(110) on AlF₃(11−20) (rhombohedral trifluoride structure)", "family": "metal films on oxides and halides", "design": {"metal": "CuZn(110)", "substrate": "AlF3(11-20)"}, "interface": "CuZn(110) on AlF₃(11−20) (rhombohedral trifluoride structure)", "metal_structure": "caesium chloride", "model": "A clean film on a clean face, at 0 K. It is strained to a common cell with at least six of its atoms to a layer, and never to a smaller one or a multiple of that, even where the two lattices match, so it usually meets the face at many different sites. The work of adhesion is the work to part them, or twice the metal's surface energy if that is less. The contact angle follows from it by the Young–Dupré equation.", "method": "r²SCAN+rVV10 with PAW at 450 eV, in the DFT code. The learned potential PET-MAD searched for the face's reconstruction and the film's placing, and DFT relaxed the lowest that it found, with the ceramic's lower half held and the film's outer layers rigid. There is no dipole correction. Each material's crystal and surface energy, and an insulator's band edges, were calculated once beforehand, and aren't among this design's timed runs.", "check_against_measurements": {"summary": "The work of adhesion was compared with published wetting, mostly read at second hand (Harding 1970, Ogino 1973, Li 1992, Gladkikh 2015, and others). Nearly all is of liquid drops, whose works were divided by 0.78, the median ratio of the liquids' measured tensions to the calculated surface energies. On 46 pairs, changes were 0.73 J/m² off, against 0.84 for predicting none, but changes of substrate alone were no better than predicting none, and Fe, Co and Ni on silica came out about 1 J/m² too low. So the least change is supported only for a change of metal. A single contact angle, fitted to all pairs, does better, at 0.60. Pairs that reacted in the laboratory were left out, though some are allowed here, such as Ti on MgO. The angle was not scored, and the height and the barrier are unchecked. Three pairs that were found later, on Y₂O₃ and BaTiO₃, were missed by 0.4 to 0.6 J/m², and leave those figures nearly as they are. Only 16 of the listed crystals were compared, so the rest are unchecked, as are films of Sb, Bi and compounds.", "properties": {"work of adhesion": {"bar": "missed, with an error in a change of 0.73 J/m² where at most 0.45 was allowed, and 73% of signs right where 80% were needed", "least_change_taken_as_resolved": "0.8 J/m²"}}, "failed": {"a work of adhesion's change between two substrates": "an error in a change of 0.68 J/m², against a bar of 0.45 and 0.60 for predicting no change"}}, "warnings": ["The film is perfectly ordered, and none of its elements is let gather at a face. Its contact angle is only formal."], "work_of_adhesion_J_per_m2": 0.28, "work_to_part_J_per_m2": 0.28, "work_to_part_before_sides_relax_J_per_m2": 0.29, "work_to_part_by_PET_MAD_J_per_m2": 0.29, "given_back_as_sides_relax_J_per_m2": {"film": 0.0, "ceramic": 0.01}, "contact_angle_degrees": 146, "metal_surface_energy_J_per_m2": 1.61, "ceramic_surface_energy_mean_of_both_faces_J_per_m2": 1.27, "first_layer_above_highest_ceramic_atom_angstrom": 2.7, "first_layer_to_nearest_ceramic_atom": {"Cu–F": {"least_angstrom": 3.66, "mean_angstrom": 3.71, "film_atoms": 3, "film_atoms_near_the_least": 3, "near_means_within_angstrom": 0.35}, "Cu–Al": {"least_angstrom": 4.44, "mean_angstrom": 4.49, "film_atoms": 3, "film_atoms_near_the_least": 3, "near_means_within_angstrom": 0.35}, "Zn–F": {"least_angstrom": 2.56, "mean_angstrom": 2.92, "film_atoms": 3, "film_atoms_near_the_least": 2, "near_means_within_angstrom": 0.35}, "Zn–Al": {"least_angstrom": 3.96, "mean_angstrom": 4.26, "film_atoms": 3, "film_atoms_near_the_least": 2, "near_means_within_angstrom": 0.35}}, "in_the_top_angstrom_of_a_cell_of_the_bare_face": "3 F", "area_angstrom2": 34.6, "film_principal_strains": [0.0131, -0.0461], "angle_as_laid_between_film_shortest_in_plane_bond_and_face_shortest_repeat_degrees": 0.0, "k_mesh": [5, 4, 1], "electron_barrier_with_HSE06_edges_eV": 1.6, "ceramic_HSE06_gap_on_its_mesh_eV": 10.71, "barrier_range_over_the_middle_atoms_eV": 0.17, "barrier_definition": "The bulk's HSE06 conduction edge, lined up on the electrostatic potential at the slab's middle atoms, less the slab's r²SCAN+rVV10 Fermi level. The range is the span of those atoms' line-ups. That span is between single sites of a thin, relaxed slab, and isn't the mean's error. In 173 test designs the innermost atoms alone moved the mean by at most about 0.25 eV.", "bulk_HSE06_and_r2SCAN_edges_seconds_on_16_CPUs": 45, "crystals": ["AlF₃ is indexed in R-3c, with a = 4.802 Å, c = 12.491 Å, as DFT relaxed it. It started from the Crystallography Open Database's entry 1000467, which PET-MAD relaxed first.", "CuZn is indexed in Pm-3m, with a = 2.906 Å, as DFT relaxed it. It started from the Crystallography Open Database's entry 9008814, which PET-MAD relaxed first."], "structure_relaxed_by_PET_MAD": {"cell_angstrom": [[0.284, 4.994, 0.0], [-6.934, 0.0, 0.0], [0.0, 0.0, 29.688]], "elements": ["F", "F", "F", "Al", "Al", "F", "F", "F", "F", "F", "F", "Al", "Al", "F", "F", "F", "F", "F", "F", "Al", "Al", "F", "F", "F", "F", "F", "F", "Al", "Al", "F", "F", "F", "Zn", "Zn", "Zn", "Cu", "Cu", "Cu", "Zn", "Zn", "Zn", "Cu", "Cu", "Cu", "Zn", "Zn", "Zn", "Cu", "Cu", "Cu", "Zn", "Zn", "Zn", "Cu", "Cu", "Cu"], "positions_angstrom": [[-3.936, 0.872, 5.5], [-6.182, 4.122, 5.5], [-1.734, 0.0, 6.392], [-6.637, 4.937, 6.85], [-3.481, 0.057, 6.85], [-4.917, 4.994, 7.476], [-0.208, 1.531, 7.646], [-2.976, 3.464, 7.646], [-0.15, 3.963, 8.249], [-3.035, 1.031, 8.248], [-5.059, 2.497, 8.707], [-3.332, 2.525, 9.167], [-6.786, 2.47, 9.167], [-1.592, 2.497, 9.636], [-6.526, 0.996, 10.129], [-3.591, 3.998, 10.129], [-3.715, 1.544, 10.672], [-6.405, 3.451, 10.67], [-1.452, 4.993, 11.128], [-6.643, 4.97, 11.548], [-3.48, 0.025, 11.549], [-5.204, 0.002, 12.057], [-0.31, 1.476, 12.502], [-2.888, 3.524, 12.511], [-0.072, 4.068, 13.138], [-3.118, 0.93, 13.137], [-5.065, 2.499, 13.281], [-3.332, 2.526, 13.871], [-6.794, 2.468, 13.861], [-1.596, 2.506, 14.391], [-3.822, 3.244, 15.301], [-6.328, 1.707, 15.279], [-1.678, 4.9, 17.82], [0.701, 6.489, 17.647], [-3.803, 8.185, 17.712], [-1.52, 7.392, 18.112], [0.564, 3.998, 18.08], [-3.967, 5.685, 18.12], [-2.759, 6.533, 20.113], [-0.351, 8.234, 20.127], [-5.176, 4.843, 20.114], [-0.477, 5.741, 20.007], [-5.043, 7.337, 19.921], [-2.909, 4.029, 19.979], [-1.709, 4.881, 22.133], [0.697, 6.546, 22.133], [-3.831, 8.211, 22.133], [-1.567, 7.378, 22.133], [0.555, 4.049, 22.133], [-3.973, 5.714, 22.133], [-2.77, 6.546, 24.188], [-0.364, 8.211, 24.188], [-5.176, 4.881, 24.188], [-0.506, 5.714, 24.188], [-5.034, 7.378, 24.188], [-2.912, 4.049, 24.188]]}, "structure_relaxed_by_DFT": {"cell_angstrom": [[0.284, 4.994, 0.0], [-6.934, 0.0, 0.0], [0.0, 0.0, 29.688]], "elements": ["F", "F", "F", "Al", "Al", "F", "F", "F", "F", "F", "F", "Al", "Al", "F", "F", "F", "F", "F", "F", "Al", "Al", "F", "F", "F", "F", "F", "F", "Al", "Al", "F", "F", "F", "Zn", "Zn", "Zn", "Cu", "Cu", "Cu", "Zn", "Zn", "Zn", "Cu", "Cu", "Cu", "Zn", "Zn", "Zn", "Cu", "Cu", "Cu", "Zn", "Zn", "Zn", "Cu", "Cu", "Cu"], "positions_angstrom": [[-3.936, 0.872, 5.5], [-6.182, 4.122, 5.5], [-1.734, 0.0, 6.392], [-6.637, 4.937, 6.85], [-3.481, 0.057, 6.85], [-4.917, 4.994, 7.476], [-0.208, 1.531, 7.646], [-2.976, 3.464, 7.646], [-0.15, 3.963, 8.249], [-3.035, 1.031, 8.248], [-5.059, 2.497, 8.707], [-3.332, 2.525, 9.167], [-6.786, 2.47, 9.167], [-1.592, 2.497, 9.636], [-6.526, 0.996, 10.129], [-3.591, 3.998, 10.129], [-3.711, 1.525, 10.636], [-6.408, 3.469, 10.635], [-1.456, 4.988, 11.109], [-6.652, 4.962, 11.581], [-3.477, 0.03, 11.582], [-5.207, 0.002, 12.03], [-0.31, 1.466, 12.494], [-2.904, 3.528, 12.505], [-0.075, 4.021, 13.102], [-3.122, 0.967, 13.105], [-5.073, 2.491, 13.285], [-3.349, 2.55, 13.903], [-6.799, 2.432, 13.899], [-1.605, 2.504, 14.376], [-3.838, 3.45, 15.207], [-6.336, 1.467, 15.172], [-1.67, 4.905, 17.75], [0.708, 6.448, 17.724], [-3.782, 8.299, 17.761], [-1.522, 7.396, 18.062], [0.531, 3.951, 18.06], [-3.894, 5.805, 18.068], [-2.735, 6.589, 20.084], [-0.344, 8.202, 20.092], [-5.15, 4.87, 20.028], [-0.485, 5.703, 19.962], [-5.02, 7.364, 19.91], [-2.866, 4.095, 19.944], [-1.685, 4.889, 22.089], [0.721, 6.554, 22.089], [-3.807, 8.219, 22.089], [-1.543, 7.386, 22.089], [0.579, 4.057, 22.089], [-3.949, 5.722, 22.089], [-2.746, 6.554, 24.144], [-0.34, 8.219, 24.144], [-5.152, 4.889, 24.144], [-0.482, 5.722, 24.144], [-5.01, 7.386, 24.144], [-2.888, 4.057, 24.144]]}, "run_times": ["search of a film's placings with PET-MAD (56 atoms): 77 s on 16 vCPUs (AMD EPYC).", "r²SCAN+rVV10 relaxation of a slab, 5 runs (24 to 56 atoms): 26 to 156 s each on 16 vCPUs (AMD EPYC).", "r²SCAN+rVV10 levels of a slab (56 atoms): 39 s on 16 vCPUs (AMD EPYC)."]}